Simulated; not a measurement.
{"formula": "Zr4CoCuP2", "space_group": "Pm", "property": "relaxed structure and formation energy", "method": {"name": "r²SCAN", "program": "dft", "known_error": "On magnetic metals in our tests, it missed measured formation enthalpies by 0.08 eV per atom and volumes by 2% on average. Its competing phases and elements may have used any of our builds. Put on one zero, their energies agreed within 0.13 meV per atom in nine of ten, but about one magnetic run in fifty ended in another state."}, "notes": ["A learned potential took the relaxation's first steps, and DFT finished it. No distortion of lower symmetry was looked for, except any that an order of spins or orbitals brings, so the crystal may be unstable against one.", "The hull is built from a list of measured and predicted phases of these elements, in the same method. Most of those were relaxed by a learned potential and then loosely by DFT, which in a few left the potential's cell as it was.", "In our tests the cohesive energies of 22 transition metals missed by 0.4 eV per atom on average, and a compound carries its elements' errors in proportion.", "The states at the Fermi level are averaged over about 0.1 eV.", "A label such as Zr1 counts that element's sites, in the structure's order.", "Our list of phases has no other structure of this formula, so none was compared.", "r²SCAN puts the magnetic metals Cr, Fe and Co too low in energy beside many of their compounds, so one that has been made can seem unstable, most of all where that element is among its competing phases. In our tests, the formation energies of CoSb, Co₂P, Zr₂Co, HfCo₂, FeGe, FeSi and Cr₃Si lay about 0.1 to 0.2 eV per atom above measured ones, but those of Pt's alloys with Cr or Fe (CrPt₃, FePt, FePt₃ and Fe₃Pt) lay about as far below.", "A non-collinear magnetic order, of which none was calculated, may be lower.", "r²SCAN can give a metal moments that are too large, or that the real one lacks, and can choose the wrong order."], "values": {"formation_energy_eV_per_atom": -0.952, "energy_above_hull_meV_per_atom": 8, "cohesive_energy_eV_per_atom": 5.72, "band_gap_eV": 0.0, "states_at_fermi_level_per_eV_per_atom": 0.53, "unenhanced_sommerfeld_coefficient_mJ_per_K2_per_mol_of_atoms": 1.25, "density_g_per_cm3": 6.75, "volume_Å3_per_atom": 16.9, "magnetic_order": "antiferromagnetic", "kind_of_order_is_decided_in_this_method": true, "net_moment_μB_per_formula_unit": 0.0, "dimensions_of_bonding": 3, "is_polar": true, "nearest_neighbours_Å": {"Cu–P": 2.33, "Co–P": 2.34, "Zr–Co": 2.63, "Zr–P": 2.68}, "neighbours": {"Zr1": "4 P (2 at 2.68, 1 at 2.77 and 1 at 2.86 Å), 2 Cu at 2.75 Å, 1 Co at 2.89 Å and 9 Zr at 3.35 to 3.70 Å", "Zr2": "3 P (2 at 2.70 and 1 at 2.93 Å), 2 Co at 2.72 and 2.83 Å, 2 Cu at 2.75 Å and 9 Zr at 3.28 to 3.70 Å", "Zr3": "2 Co at 2.63 Å, 3 P (2 at 2.76 and 1 at 2.81 Å), 2 Cu at 2.79 and 2.87 Å and 9 Zr at 3.34 to 3.68 Å", "Zr4": "2 Co at 2.72 Å, 4 P (2 at 2.73, 1 at 2.76 and 1 at 2.82 Å), 1 Cu at 2.90 Å and 9 Zr at 3.28 to 3.68 Å", "Co": "2 P at 2.34 Å (102° apart) and 7 Zr at 2.63 to 2.89 Å", "Cu": "2 P at 2.33 Å (103° apart) and 7 Zr at 2.75 to 2.90 Å", "P1": "2 Cu at 2.33 Å (103° apart) and 7 Zr at 2.73 to 2.93 Å", "P2": "2 Co at 2.34 Å (102° apart) and 7 Zr at 2.68 to 2.82 Å"}, "shortest_distances_of_other_pairs_Å": {"Co–Co": 3.64, "Cu–Cu": 3.64}, "lowest_mixture_of_other_formulas": [{"formula": "Zr3P2", "space_group": "Pnma", "share_of_atoms": 0.625, "formation_energy_eV_per_atom": -1.387, "structure_is_by_analogy": true}, {"formula": "ZrCo", "space_group": "Pm-3m", "share_of_atoms": 0.152, "formation_energy_eV_per_atom": -0.318, "structure_is_from": "the Materials Project"}, {"formula": "Zr2Co3Cu4", "space_group": "Fmmm", "share_of_atoms": 0.147, "formation_energy_eV_per_atom": -0.216, "structure_is_by_analogy": true}, {"formula": "Zr14Cu51", "space_group": "P-6", "share_of_atoms": 0.076, "formation_energy_eV_per_atom": -0.176, "structure_is_from": "the Materials Project"}], "energy_above_that_mixture_meV_per_atom": 8}, "structure": {"cell": {"a": 5.256, "b": 3.642, "c": 7.508, "beta": 109.84}, "sites": [["Zr", "1a", 0, 0, 0], ["Zr", "1a", 0.4937, 0, 0.4873], ["Zr", "1b", 0.0596, 0.5, 0.6303], ["Zr", "1b", 0.5681, 0.5, 0.1451], ["Co", "1a", 0.9216, 0, 0.3623], ["Cu", "1b", 0.6392, 0.5, 0.7786], ["P", "1a", 0.4215, 0, 0.8572], ["P", "1b", 0.1376, 0.5, 0.2777]], "relaxed_in": "r²SCAN", "before_relaxation": {"source": "a calculated one from the Open Quantum Materials Database", "space_group": "Pm", "cell": {"a": 5.26, "b": 3.656, "c": 7.499, "beta": 110.08}, "sites": [["Zr", "1a", 0, 0, 0], ["Zr", "1a", 0.4917, 0, 0.4855], ["Zr", "1b", 0.0539, 0.5, 0.6279], ["Zr", "1b", 0.5666, 0.5, 0.1458], ["Co", "1a", 0.9271, 0, 0.3623], ["Cu", "1b", 0.6379, 0.5, 0.7783], ["P", "1a", 0.4172, 0, 0.8566], ["P", "1b", 0.1364, 0.5, 0.2767]]}}, "notes_on_the_results": {"notes": ["Through their 4 P, Zr1 and Zr4 each share edges with 5 Zr, and corners with 14 Zr (Zr–P–Zr 74 to 151°). Through their 3 P, Zr2 and Zr3 each share edges with 3 Zr, and corners with 12 Zr (Zr–P–Zr 74 to 151°). That count leaves out Co and Cu.", "The formation energy is relative to ω-Zr (lower in r²SCAN than its usual form), ferromagnetic fcc Co (lower in r²SCAN than its usual form), fcc Cu and black P (measured enthalpies usually start from red P or else from white P, which lies higher)."]}, "run_times": {"relaxation_and_ground_state": ["The learned potential PET-OMat, first guess at the structure, which DFT may not use (8 atoms): 13 s on 4 vCPUs (AMD EPYC).", "r²SCAN single point, 10 runs (8 atoms): from 12 s (240 k-points, light settings) to 33 s (80 k-points, spin-polarised) on 4 vCPUs, summing to 3.3 min.", "r²SCAN single point, 10 runs: from 13 s (8 atoms, 630 k-points) to 67 s (16 atoms, 384 k-points, spin-polarised) on 16 vCPUs (AMD EPYC), summing to 5.0 min.", "r²SCAN relaxation, 3 runs: from 12 s (8 atoms, 270 k-points, 5 steps) to 71 s (16 atoms, 144 k-points, spin-polarised, 6 steps) on 16 vCPUs (AMD EPYC), summing to 1.7 min.", "r²SCAN single point with band energies (16 atoms, 384 k-points, bands at 298 k-points, spin-polarised): 2.1 min on 16 vCPUs (AMD EPYC).", "Together these used 2.6 vCPU-hours."]}}